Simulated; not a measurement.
{"formula": "V2O3", "space_group": "R-3c", "property": "relaxed structure and ground state", "method": {"name": "r²SCAN", "program": "dft", "in_general": "The crystal is relaxed with density functional theory in a plane-wave PAW code, using r²SCAN, a meta-GGA functional, with spin. DFT starts from a learned potential's guess (PET-MAD or PET-OMat) where that lies near the starting structure, and from the starting structure too where the guess goes far. A few collinear magnetic orders are tried wherever a moment survives, and the relaxation keeps the starting symmetry unless such an order lowers it. All this is at 0 K, for perfectly ordered crystals, without zero-point energy, spin–orbit coupling, a Hubbard U or long-range dispersion forces.", "caveats": ["In our tests r²SCAN made most magnetic metals' net moments too large, a few by over half. A weak moment can be several times too large, and even a large one may not be real.", "The ground state's runs didn't search the filling of the open d or f shell, so a state of lower energy, perhaps with a gap, may have been missed."]}, "notes": ["In our tests r²SCAN made most magnetic metals' net moments too large, a few by over half. A weak moment can be several times too large, and even a large one may not be real."], "caution": "Some of these results are doubtful; see the notes after them.", "values": {"volume_Å3_per_atom": 9.91, "density_g_per_cm3": 5.02, "formation_energy_eV_per_atom": -2.653, "cohesive_energy_eV_per_atom": 6.23, "band_gap_eV": 0.0, "magnetic_order": "antiferromagnetic", "net_spin_moment_μB_per_formula_unit": 0.0, "largest_atomic_spin_moment_μB": 1.37}, "structure": {"cell": {"a": 4.958, "c": 13.96}, "sites": [["V", "12c", 0, 0, 0.1539], ["O", "18e", 0.3124, 0, 0.25]], "relaxed_in": "r²SCAN", "starting_structure": "a measured one from the Crystallography Open Database", "before_relaxation": {"space_group": "R-3c", "cell": {"a": 4.942, "c": 14.016}, "sites": [["V", "12c", 0, 0, 0.1533], ["O", "18e", 0.3198, 0, 0.25]]}}, "measured": ["Measured at an unlisted temperature: a = 4.942 Å and c = 14.016 Å (Rozier et al., Zeitschrift für anorganische und allgemeine Chemie 628, 1236, 2002; COD 1532124). The relaxed volume is 0.2% larger. In the measured cell, the relaxed fractional coordinates put every atom within 0.04 Å of its measured place."], "notes_on_the_results": {"notes": ["Relaxed V₂O₃: space group R-3c, 10 atoms in the primitive cell, 9.91 Å³ per atom, 5.02 g/cm³", "Neighbours: V has 6 O (3 at 1.97 and 3 at 2.05 Å) [VO₆ octahedron, angles 82 to 97°]. O has 4 V (2 at 1.97 and 2 at 2.05 Å). The shortest V–V distance is 2.68 Å.", "Formation energy: −2.653 eV per atom, from bcc V (space group Im-3m) and O₂ molecules.", "Cohesive energy: 6.23 eV per atom, from free atoms. The elements' own are V 4.67, O 2.84. The calculated values leave out spin–orbit coupling, which lowers the cohesive energy of this crystal by 0.02 eV per atom, to 6.21. That estimate has only the changes in the elements' own cohesive energies.", "Magnetism: undecided, since the states that were compared may fill their orbitals differently. The results here are for the one that ends lowest, which is antiferromagnetic, with no net moment. Spins are parallel out to 2.68 Å, and opposed in 2/3 of the V–V pairs at 2.88 Å and in 2/3 at 3.48 Å. The spins form alternating (110) layers, 2.5 Å apart. The moments within atomic spheres, whose radii are about 0.4 of each atom's shortest bond and so grow with it, are V ±1.37 μB.", "This is the lowest state found from 14 collinear starts. On the structure relaxed from parallel spins, rougher runs with fewer k-points give the states these energies in meV per V, by the share of V–V pairs that are opposed: none at 2.73 Å, 1/3 at 2.90 Å and 1/3 at 3.70 Å, −7.1; parallel, 0; this order (none at 2.73 Å, 2/3 at 2.90 Å and 2/3 at 3.70 Å), +1.5; all at 2.73 Å, 1/3 at 2.90 Å and 2/3 at 3.70 Å, +2.9. With each relaxed and with the full k-points, this state lies 23 meV per V below parallel spins. The order that is lowest in the list ends 7.9 meV per V above this one. The list leaves out further states, from +3.1 up.", "This order drops a symmetry axis through the V ions, whose partly filled d level can then take a filling of its orbitals that parallel spins may have missed. So its difference from parallel spins may not be a coupling of the spins and isn't counted as one, and the order is in doubt.", "This order strains the crystal by up to 1.6% and shifts atoms by up to 0.04 Å, which is averaged out in the structure above. Before that averaging, V has 6 O at 1.94 to 2.08 Å.", "Band gap (r²SCAN): none, so it is a metal. The density of states at the Fermi level, averaged over about 0.1 eV, is 0.45 per eV per atom."], "on_the_method": {"caveats": ["This order drops a symmetry axis through the V ions, whose partly filled d level can then take a filling of its orbitals that parallel spins may have missed. So its difference from parallel spins may not be a coupling of the spins and isn't counted as one, and the order is in doubt."]}}, "run_times": {"this_calculation": ["r²SCAN single point, 8 runs: from 4 s (10 atoms, 200 k-points, light settings) to 1.8 min (10 atoms, 200 k-points, spin-polarised, light settings) on 4 vCPUs, summing to 3.6 min.", "r²SCAN single point, 12 runs (spin-polarised): from 6 s (20 atoms, 100 k-points, light settings) to 1.7 min (20 atoms, 512 k-points) on 16 vCPUs, summing to 6.8 min.", "r²SCAN relaxation, 5 runs (spin-polarised): from 62 s (10 atoms, 432 k-points, 6 steps) to 3.2 min (20 atoms, 200 k-points, 8 steps) on 16 vCPUs, summing to 9.3 min.", "r²SCAN single point with band energies (20 atoms, 512 k-points, bands at 324 k-points, spin-polarised): 97 s on 16 vCPUs (AMD EPYC).", "Together these used 5.0 vCPU-hours."]}}